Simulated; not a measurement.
{"formula": "Cd2Sn2AsP3", "space_group": "C2", "property": "band gap under pressure", "method": {"name": "r²SCAN+rVV10, from cells of slightly less and more volume with the shape and atoms relaxed, at 0 K", "program": "dft", "known_error": "In our tests of r²SCAN on nine mostly stiff crystals without moments, the gap's dE/d ln V was on average 1.0 eV from the measured one and its dE/dP 7 meV per GPa, though a soft crystal's error per GPa can be many times that."}, "notes": ["The slopes leave out spin–orbit coupling, which can change them."], "caution": "The crystal's structure or ground state is in some doubt; see the notes after the results.", "structure": {"cell": {"a": 13.078, "b": 5.941, "c": 5.977, "beta": 116.98}, "sites": [["Cd", "4c", 0.1296, 0, 0.87], ["Sn", "4c", 0.1257, 0.5111, 0.3787], ["As", "2a", 0, 0.2562, 0], ["P", "2b", 0, 0.7509, 0.5], ["P", "4c", 0.2504, 0.2594, 0.7409]], "relaxed_in": "r²SCAN+rVV10", "starting_structure": "a calculated one from the Open Quantum Materials Database"}, "values": {"gap_slope_with_pressure_meV_per_GPa": 72.5, "gap_slope_with_log_volume_eV": -4.71, "least_direct_gap_slope_with_log_volume_eV": -4.71, "hydrostatic_bulk_modulus_GPa": 64.9}, "ground_state": {"method": "r²SCAN+rVV10", "program": "dft", "energy_above_hull_meV_per_atom": 2, "band_gap_eV": 0.6, "band_gap_with_spin_orbit_eV": 0.58, "magnetic_order": "none"}, "notes_on_the_results": {"notes": ["With 2% less and more volume (steps of 0.02 in ln V), and the shape and atoms relaxed, the pressure changes by +1.36 and −1.24 GPa, which is a bulk modulus of 64.9 GPa. Each 1% of volume changes a by 0.34%, b by 0.34% and c by 0.32%, and the angles too.", "The r²SCAN+rVV10 gap changes by +95 meV when squeezed and by −94 meV when stretched, so dE/d ln V is −4.71 eV and dE/dP is 72.5 meV per GPa.", "The gap stays direct, so the least direct gap has nearly the same slope.", "The remaining notes are on the crystal's structure and ground state.", "At its size, the gap in r²SCAN+rVV10 is typically 20 to 40% too narrow, by our tests, and can be under half the real one."]}, "run_times": {"this_property": ["r²SCAN+rVV10 relaxation in a fixed cell, 7 runs (8 atoms, 200 k-points): from 11 s (1 step) to 46 s (3 steps) on 16 vCPUs (AMD EPYC), summing to 3.5 min.", "r²SCAN+rVV10 single point with band energies, 3 runs (8 atoms, bands at 48 k-points): from 7 s to 15 s (both of those: 128 k-points) on 16 vCPUs (AMD EPYC), summing to 30 s.", "Together these used 65 vCPU-minutes."]}}